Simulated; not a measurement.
{"film": "amorphous In–Ga–Zn oxide (In:Ga:Zn = 1:1:4)", "defect": "one added Cl", "series": "Added Cl atoms in amorphous In–Ga–Zn oxide (In:Ga:Zn = 1:1:4), from site to site", "method": "Plane-wave PAW DFT in our DFT code, at the one k-point (¼, ¼, ¼) and at the film's own fixed lattice. r²SCAN found the structures, with the middle of a smooth cutoff at 330 eV in the searches and then at 540 eV. HSE06, DD-PBE0 and HISS are single points at those structures, at 510 eV. DD-PBE0 has 1/ε∞ = 0.272 of exact exchange, by the film's calculated ε∞, and HISS is a double range-separated hybrid. An even number of electrons was relaxed without spin, and then tested for a lower magnetic state in r²SCAN, but not in the hybrids. \"HSE06, relaxed\" is no single point, but has each structure converged again in HSE06. At each charge DFT relaxed starting structures about the site. Where a first round of those gave a form of the wanted sort, with an even number of electrons, a learned potential proposed more. The lowest form of that sort was taken, which needn't be the lowest in the cell. Where hops were searched, it then settled, step by step, into any lower minimum that it reaches with its charge kept, either over less than 0.2 eV or, if that minimum is no hop away, by a way no higher than its lowest hop. The film wasn't annealed about it. Only the ion Cl⁻ was searched, between the film's atoms or in the place of an O that it pushes out. The first starts lay within about 3.5 Å of the chosen O, and were followed wherever they relaxed to. A formation energy has the Fermi level at the same method's conduction edge, counts Cl from ½Cl₂ at rest, and has Kumagai and Oba's correction for a charge's images. The edges are from a 2×2×2 mesh through Γ. Electrons that spread over more than a quarter of the atoms are the band's, and give no value. Atoms' charges and spins, lengths and harmonic wavenumbers are r²SCAN's, the last with all but the defect's own atoms held. A free energy adds the ideal gases, those atoms' modes and an O₂'s spin states, less the chosen O's three modes for each O of the film that those atoms include or replace, and no other change in the film's vibrations or edges. To see whether the glass itself had relaxed, each of r²SCAN's forms was undone and relaxed, which can miss a gain. A form one hop away wasn't, and may include one. It's the end of a hop that was recorded, and others may end lower. In, Ga and Zn count as bonded to O, F or N within 2.65, 2.35 and 2.5 Å, and to Cl within 0.35 more. Two anions are bonded within 2.1 Å, or 2.3 with Cl. A metal's count of O leaves out an added O₂. Its bond to O is broken or made if it passes that length by 0.15 Å on both sides. Coordinates are in Å from the middle of the defect's anions, or from the O that has most of a lone hole, as are a form's distances to the chosen site and to other forms. The film's change leaves out any atom that is added or taken out, with its bonds.", "film's_making": "The film is modelled by 6 cubic, periodic and stoichiometric cells of 156 atoms, with no surface and no hydrogen of their own. A learned potential cooled each from a melt, at 10 K/ps from 1,900 to 700 K, at no pressure. 2 more of this film's cells were dropped for beginning to crystallise. r²SCAN relaxed the cells to zero pressure, though a cube keeps a shear stress of about 1 GPa, and aged them: it put a vacancy (neutral, and +2) or a proton at each O, or a hydride beside each metal atom, relaxed, undid that and relaxed again, and kept any form that was over 0.04 eV lower with no O–O or metal–metal bond. A wider search can still find lower ones. A sputtered or ALD film isn't made so, and its structure may differ.", "known_errors": "At 30 sites of ten such defects in three compositions, r²SCAN's search was repeated with up to twice the starts and other random shakes. Of their 55 forms, 51 kept their energy within 0.05 eV. The other four differed by 0.3 to 0.5 eV (20 to 35% of r²SCAN's mean gap), two each way, so a search can miss a lower form. In cells four times as large, relaxed again in r²SCAN at the lower cutoff and with no new search, 55 formation energies moved by 0.13 eV, and 39 levels by 0.12 (root mean squares; both about 9% of that gap). Those of charged added O, of two holes and of two trapped electrons moved by up to 0.5. At the same structures, 16 r²SCAN levels differed in VASP by 0.04 eV, and 47 formation energies by 0.08 (root mean squares; 3 and 6% of that gap).", "lab_check": "No energy or level of this defect in an amorphous film was compared with a measurement, so those and their trends with composition are unchecked. In crystals, the enthalpies of making ZnCl₂, GaCl₃ and InCl₃ from their metals' oxides and Cl₂, with O₂ given off, were compared with measured ones, at 298 K and with r²SCAN's harmonic modes. HSE06's were 0.06 eV off for each Cl (a root mean square; 25% of these small enthalpies), within our bar of 0.2 eV, r²SCAN's 28%, DD-PBE0's 24% and HISS's 9%. HSE06's changes between metals were off by 12% of the measured changes, within our bar of 50%. None has dispersion, which would lower these open crystals, so errors may cancel there. HSE06's gap of amorphous InGaZnO₄ is 21% under measured ones, and DD-PBE0's and HISS's are 8 to 9% over.", "cell": {"atoms": "In12 Ga12 Zn48 O84", "side_Å": 12.51, "film's_density_g/cm³": 5.7}, "site": "cell 6, site 118, an O that was chosen at random, apart from its cell's others", "cell's_gap_eV": {"r²SCAN": 1.17, "HSE06": 2.35, "DD-PBE0": 3.26, "HISS": 3.24, "HSE06, relaxed": 2.42}, "calculated_static_permittivity_in_the_correction": 12.2, "charges": [{"charge": "−1", "starting_structures": "45", "it_is": "a chloride ion", "its_anions": [{"atom": "Cl", "its_metals_(and_how_many_O_each_has)": "Zn at 2.50 Å (4 O), Zn at 2.83 Å (4 O), In at 2.84 Å (5 O)", "Bader_charge_e": -0.72}], "from_the_chosen_site_Å": 3.93, "film's_change": {"furthest_move": "O by 0.91 Å", "move_over_0.5_Å": "1 O", "bonds_made": "1 Ga–O"}, "atoms_within_3.5_Å_xyz": "Cl 0.00 0.00 0.00; Zn 1.12 -2.07 -0.84; Zn -0.90 2.20 -1.53; In 1.47 1.89 1.51; O 0.29 -1.48 -2.50; O 0.65 2.82 -0.46; Ga -1.42 0.22 2.65; O 2.20 -0.13 2.14; O -0.74 -1.50 2.61; Ga 1.09 -1.63 2.44; O -0.30 1.69 2.64; O -2.35 0.36 -2.12; Zn -3.20 0.12 -0.39; O -2.86 0.20 1.49; Ga -1.49 -1.11 -2.80; Zn 3.41 -0.24 0.20; O 1.79 -2.70 1.11; Zn 2.16 2.11 -1.68; O 3.09 1.63 0.03", "its_own_atoms'_wavenumbers_cm⁻¹": [213, 164, 138], "formation_energy_eV": {"r²SCAN": -1.2, "HSE06": -1.08, "DD-PBE0": -1.51, "HISS": -1.56, "HSE06, relaxed": -1.11}, "of_which_the_images'_correction_in_r²SCAN_eV": 0.11, "to_add_for_a_free_energy_eV": {"against": "1 bar of Cl₂", "100 °C": 0.33}}], "note_on_the_runs": "A run of rough relaxations has up to four, with the time of all and the steps of the longest.", "run_times": ["rough r²SCAN relaxations of a search, in our DFT code, 14 runs (156 to 157 atoms): 53 to 1,482 s each on 4 vCPUs (AMD EPYC, Intel Xeon).", "relaxations with a learned potential, and not DFT (157 atoms): 6 s on one shared H100.", "r²SCAN relaxation and single point, in our DFT code (157 atoms): 204 s on 8 vCPUs (AMD EPYC).", "single points in HSE06, DD-PBE0, HISS, with the search for lower states, in our DFT code (157 atoms): 48 s on one H100.", "HSE06 relaxation and single point, in our DFT code (157 atoms): 31 s on one H100.", "r²SCAN force constants by finite differences, in our DFT code, 2 runs (156 to 157 atoms): 232 to 333 s each on 8 vCPUs (AMD EPYC, Intel Xeon).", "the molecule Cl₂ in each method, with its modes, in our DFT code (2 atoms): 453 s on 8 vCPUs (Intel Xeon).", "r²SCAN relaxation and single point, in our DFT code (156 atoms): 14 s on one H200.", "single points in HSE06, DD-PBE0, HISS, with the search for lower states, in our DFT code (156 atoms): 43 s on one H200.", "HSE06 relaxation and single point, in our DFT code (156 atoms): 23 s on one H200.", "single points in r²SCAN, HSE06, DD-PBE0, HISS, with the search for lower states, in our DFT code (156 atoms): 92 s on one H200.", "single points in HSE06, with the search for lower states, in our DFT code (156 atoms): 33 s on one H200."]}